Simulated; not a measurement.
{"formula": "RbIO2F2", "space_group": "Pca2_1", "property": "dielectric response", "method": {"name": "r²SCAN perturbation theory, at 0 K", "program": "dft", "known_error": "In our tests against measurements, in r²SCAN, electronic permittivities of main-group and closed-shell compounds were typically 4% too high (65 crystals), and static ones under 20 were 4% off (85, mostly measured at room temperature)."}, "notes": ["The indices and the reflectance, at normal incidence, hold well below the gap and above the vibrations, and the polarisability is by Clausius and Mossotti's relation. A single permittivity is a mean over directions, and the single index and the reflectance follow from the mean electronic permittivity. The principal indices are listed lowest first, and the birefringence is their spread.", "Tensors have x along a and y in the plane of a and b, and a Born tensor is that of the atom at its site's listed position, with a row for each direction of the field. An element's sites are numbered in the structure's order.", "The listed frequencies are harmonic, at Γ and transverse, with each degenerate set given once. Stability away from Γ wasn't calculated.", "The static permittivity is for a cell that keeps its shape, so it leaves out any part from a piezoelectric strain.", "The values leave out spin–orbit coupling.", "The remaining notes are on the crystal's structure and ground state.", "The gap of a halide in r²SCAN is typically 25 to 35% too narrow, by our tests.", "With spin–orbit coupling a gap in r²SCAN is usually too narrow, so it needn't be nearer the real one than the gap without."], "values": {"static_permittivity": 5.81, "electronic_permittivity": 2.56, "ionic_permittivity": 3.25, "refractive_index": 1.6, "principal_refractive_indices": [1.566, 1.611, 1.619], "birefringence": 0.053, "reflectance_below_the_gap": 0.053, "electronic_polarisability_Å3_per_formula_unit": 9.27, "static_permittivity_tensor": [[5.75, 0, 0], [0, 6.45, 0], [0, 0, 5.23]], "electronic_permittivity_tensor": [[2.62, 0, 0], [0, 2.45, 0], [0, 0, 2.6]], "born_charges_e": [{"site": "Rb", "mean": 1.28, "tensor": [[1.19, 0.01, -0.04], [-0.11, 1.45, 0.04], [0.02, 0.07, 1.21]]}, {"site": "I", "mean": 3.67, "tensor": [[3.64, 0.09, -0.08], [0.31, 3.88, 0.45], [-0.34, 0.33, 3.49]]}, {"site": "O1", "mean": -1.33, "tensor": [[-0.89, -0.15, -0.46], [0, -0.87, -0.03], [-0.07, -0.23, -2.23]]}, {"site": "O2", "mean": -1.37, "tensor": [[-2.34, 0.31, -0.11], [0.11, -0.9, -0.02], [0.49, -0.16, -0.88]]}, {"site": "F1", "mean": -1.17, "tensor": [[-0.87, -0.57, 0.18], [-0.37, -1.74, 0.36], [0.18, 0.58, -0.9]]}, {"site": "F2", "mean": -1.08, "tensor": [[-0.74, -0.28, -0.13], [-0.41, -1.81, -0.49], [-0.1, -0.33, -0.69]]}], "infrared_active_frequencies_cm-1": [41, 46, 46, 54, 60, 62, 69, 74, 75, 77, 82, 84, 86, 92, 98, 101, 104, 106, 113, 116, 120, 123, 132, 146, 182, 186, 186, 191, 209, 222, 302, 304, 307, 332, 337, 340, 343, 345, 351, 392, 416, 416, 446, 450, 457, 789, 796, 812, 833, 847, 853], "permittivity_that_each_adds": [0.02, 0.02, 0.05, 0.04, 0.03, 0.0, 0.03, 0.5, 0.0, 0.04, 0.05, 0.14, 0.24, 0.0, 0.05, 0.49, 0.0, 0.0, 0.13, 0.08, 0.03, 0.01, 0.03, 0.0, 0.1, 0.12, 0.05, 0.03, 0.08, 0.0, 0.0, 0.0, 0.0, 0.07, 0.02, 0.01, 0.01, 0.02, 0.06, 0.06, 0.16, 0.06, 0.01, 0.2, 0.0, 0.05, 0.09, 0.04, 0.0, 0.0, 0.0], "other_optical_frequencies_cm-1": [28, 50, 61, 73, 84, 91, 99, 115, 123, 183, 205, 305, 339, 350, 402, 446, 805, 842], "highest_polar_longitudinal_frequency_cm-1": 858}, "structure": {"cell": {"a": 8.529, "b": 6.189, "c": 8.615}, "sites": [["Rb", "4a", 0.2096, 0.0343, 0], ["I", "4a", 0.0046, 0.4452, 0.2792], ["O", "4a", 0.034, 0.6335, 0.9747], ["O", "4a", 0.2028, 0.3569, 0.2571], ["F", "4a", 0.0692, 0.852, 0.7052], ["F", "4a", 0.0725, 0.7412, 0.3491]], "relaxed_in": "r²SCAN", "starting_structure": "a calculated one from the Materials Project"}, "ground_state": {"method": "r²SCAN", "program": "dft", "energy_above_hull_meV_per_atom": 0, "magnetic_order": "none"}, "notes_on_the_results": {"notes": ["Of the 3.25 that the ions add to the mean permittivity, 0.50 comes from the vibration at 74 cm⁻¹ (kinetic energy 61% Rb and 20% I) and 0.49 from that at 101 cm⁻¹ (53% Rb, 25% I and 16% F). The polar vibrations' mean frequency, weighted by what each adds and taken over inverse squares, is 106 cm⁻¹. That leaves out those under 54 cm⁻¹, which together add only 0.09.", "The lowest optical vibration's kinetic energy is 33% Rb, 28% I, 27% O and 13% F, and the highest one's 88% O and 11% I."]}, "run_times": {"this_property": ["r²SCAN DFPT Γ-point phonons, permittivity and Born charges with their ground state (24 atoms, 24 k-points, further k-points of its own for the field's response): 1.8 min on 16 vCPUs (AMD EPYC)."]}}